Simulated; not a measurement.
{"formula": "Ti2V4O9", "space_group": "P-3c1", "property": "lattice thermal conductivity", "of": {"temperature_K": 600}, "method": {"name": "the phonons' Boltzmann equation with three-phonon, four-phonon and isotope scattering but none by spins, and wave-like tunnelling between branches, on forces from r²SCAN+U", "program": "The DFT code, phono3py 4.13 and FourPhonon 1.3, with our own scripts for the force constants", "known_error": "In our test of r²SCAN near 300 K on 44 crystals that are bonded in three dimensions, it lay typically 13% above single crystals' measured values and 50% above polycrystals', and one in ten was off by a factor of 2. None of those was a metal or a magnet, or held hydrogen."}, "notes": ["The crystal is taken as perfectly ordered, and any mixing of its elements on one kind of site, as in a solid solution, would usually lower the conductivity, and greatly if their masses differ widely.", "The conductivity is a mean over directions, for the perfect lattice as it is at 0 K, whether or not that survives to this temperature.", "The force constants were fitted to the forces in 48 randomly displaced supercells, with Born charges found by perturbation theory with PBEsol+U, on the crystal as relaxed in that, with a U of 2.4 eV on V.", "The forces are those of the antiferromagnetic state that was calculated, at 0 K. Heat that the spins carry is left out, and so is their scattering of phonons. That scattering would lower the lattice's part, above all where the spins are disordered. In our test at 300 K, MnF₂, MnO and MnTe, and NiO and Fe₂O₃ with a U, came out at 0.7 to 1.4 times their measured conductivities, but Cr₂O₃ at 3.4 times.", "The strongest bonds set the cubic forces' share, which says little of a loosely held atom.", "The carriers' medians are weighted by the heat that each mode carries, and that of the free path needn't be the product of the other two. These medians follow whichever modes still carry the heat, so more scattering can raise them.", "Branches are counted from the lowest at each wavevector.", "The phonons' mesh has 147 wavevectors, and a listed mode's share of the heat is that of all its equivalent wavevectors together. The modes nearest Γ also stand for the longer waves that the mesh misses, so their shares, and those of the lowest frequencies, depend on the mesh.", "Tunnelling between branches is in the conductivity, and is left out of the shares of the heat and of the medians.", "An element's sites are numbered in the order in which the structure lists them.", "The heat capacity and the diffusivity too are the vibrations' alone.", "Wavevectors q are in the reciprocal axes of the conventional cell.", "The remaining notes are on the crystal's structure and ground state.", "In our tests on oxides, the gap in r²SCAN with a U missed measured ones by 0.5 eV on average, and was about as often too wide as too narrow.", "r²SCAN+U can choose the wrong magnetic order, or give one to a crystal that really has none."], "values": {"conductivity_W_per_m_K": 6.9, "conductivity_by_axis_W_per_m_K": {"a": 7.1, "b": 7.1, "c": 6.5}, "isotopically_pure_conductivity_W_per_m_K": 7.0, "conductivity_in_100_nm_grains_W_per_m_K": 5.1, "conductivity_by_axis_within_one_100_nm_grain_W_per_m_K": {"a": 5.3, "b": 5.3, "c": 4.8}, "frequency_below_which_heat_is_carried_in_100_nm_grains_cm-1": {"50%": 111, "90%": 262}, "percent_of_heat_by_the_lowest_three_branches_in_100_nm_grains": 54, "lattice_thermal_diffusivity_mm2_per_s": 1.9, "isochoric_heat_capacity_MJ_per_m3_K": 3.72, "heat_carriers": {"median_free_path_nm": 27, "median_speed_km_per_s": 4.1, "median_lifetime_ps": 6.0, "percent_of_heat_capacity_that_carries_half_the_heat": 0.55}, "frequency_below_which_heat_is_carried_cm-1": {"50%": 89, "90%": 238}, "percent_of_heat_by_frequency_cm-1": {"0 to 50": 10, "50 to 100": 47, "100 to 150": 20, "150 to 200": 10, "200 to 250": 4, "250 to 300": 4, "over 300": 5}, "percent_of_heat_by_branch": {"1": 28, "2": 15, "3": 22, "4": 4, "5": 7, "6": 2, "7 to 90": 22}, "modes_that_carry_the_most_heat": [{"branch": 3, "at": "q = (1/7, 0, 0)", "equivalent_wavevectors": 6, "frequency_cm-1": 89, "speed_km_per_s": 8.0, "lifetime_ps": 7.8, "percent_of_heat": 8.8}, {"branch": 1, "at": "q = (1/7, 0, 0)", "equivalent_wavevectors": 6, "frequency_cm-1": 47, "speed_km_per_s": 4.3, "lifetime_ps": 22, "percent_of_heat": 7.2}, {"branch": 1, "at": "q = (0, 1/7, 1/3)", "equivalent_wavevectors": 6, "frequency_cm-1": 57, "speed_km_per_s": 4.1, "lifetime_ps": 30, "percent_of_heat": 7.2}, {"branch": 3, "at": "q = (0, 0, 1/3)", "equivalent_wavevectors": 2, "frequency_cm-1": 65, "speed_km_per_s": 8.0, "lifetime_ps": 16, "percent_of_heat": 4.9}, {"branch": 2, "at": "q = (0, 1/7, 1/3)", "equivalent_wavevectors": 6, "frequency_cm-1": 58, "speed_km_per_s": 4.3, "lifetime_ps": 16, "percent_of_heat": 4.3}, {"branch": 1, "at": "q = (1/7, 0, 1/3)", "equivalent_wavevectors": 6, "frequency_cm-1": 58, "speed_km_per_s": 4.3, "lifetime_ps": 15, "percent_of_heat": 4.0}, {"branch": 5, "at": "q = (1/7, 0, 1/3)", "equivalent_wavevectors": 6, "frequency_cm-1": 111, "speed_km_per_s": 7.8, "lifetime_ps": 3.9, "percent_of_heat": 3.4}, {"branch": 2, "at": "q = (1/7, 0, 0)", "equivalent_wavevectors": 6, "frequency_cm-1": 51, "speed_km_per_s": 4.6, "lifetime_ps": 7.3, "percent_of_heat": 2.8}], "heat_capacity_weighted_anharmonic_linewidth_percent_of_frequency": 2.4, "cubic_forces_at_classical_thermal_displacements_percent_of_harmonic": 22, "four_phonon_percent_of_heat_carrying_phonons_scattering": 6, "tunnelling_percent_of_conductivity": 13}, "structure": {"cell": {"a": 5.069, "c": 13.889}, "sites": [["Ti", "4c", 0, 0, 0.1473], ["V", "4d", "1/3", "2/3", 0.01], ["V", "4d", "1/3", "2/3", 0.3179], ["O", "6f", 0.2983, 0, 0.25], ["O", "12g", 0.0223, 0.3453, 0.9142]], "relaxed_in": "r²SCAN+U (U = 1.4 eV on Ti and 1 eV on V)", "starting_structure": "a calculated one from the Alexandria database"}, "ground_state": {"method": "r²SCAN+U", "program": "dft", "energy_above_hull_meV_per_atom": 0, "magnetic_order": "antiferromagnetic"}, "notes_on_the_results": {"notes": ["The conductivity would be 6% higher without four-phonon scattering, and unchanged in the relaxation-time approximation.", "Our own correction for the longest sound waves, which phono3py's mesh samples poorly, gives 17% of the conductivity.", "The grains' walls are taken to scatter every phonon. The conductivity in grains includes 0.87 W/(m K) of tunnelling, which was calculated again with the walls' scattering added to the modes' widths. The values by axis within one grain include tunnelling.", "Tunnelling isn't calculated again for the mean values without four-phonon scattering and with one isotope of each element, but is held at 0.86 W/(m K).", "By the fitted force constants, the lowest optical mode at Γ is 103 cm⁻¹, moving the atoms mostly perpendicular to c, with 45% of its kinetic energy on V (40% on V1), 30% on Ti and 24% on O (24% on O2); and the lowest mode of the waves that double the cell, at A, is 57 cm⁻¹, moving the atoms mostly perpendicular to c, with 46% of its kinetic energy on V (24% on V1 and 21% on V2), 31% on O (21% on O2) and 23% on Ti. A mode can be low because its atoms are heavy, so these shares needn't show which atom is held most loosely.", "A separate calculation of its harmonic spectrum, by frozen waves, found no imaginary mode at its own wavevectors."]}, "run_times": {"this_property": ["Drawing of randomly displaced supercells: 2 s on 4 vCPUs (AMD EPYC).", "r²SCAN+U single point, 52 runs (spin-polarised): from 52 s (90 atoms, 2×2×2 k-mesh) to 5.5 min (150 atoms, 8 k-points) on 16 vCPUs, summing to 2.1 h.", "PBEsol+U single point, 4 runs (30 atoms, spin-polarised): from 18 s (36 k-points) to 5.1 min (256 k-points) on 4 vCPUs, summing to 6.3 min.", "PBEsol+U search for the lowest filling of the orbitals (30 atoms, 9 k-points, spin-polarised, light settings): 79 s on 4 vCPUs (AMD EPYC 7R43).", "PBEsol+U relaxation (30 atoms, 72 k-points, spin-polarised, 6 steps): 2.2 min on 4 vCPUs (Intel Xeon Platinum 8375C).", "PBEsol+U single point with band energies, 2 runs (30 atoms, 144 k-points, spin-polarised): 44 s (bands at 15 k-points) and 2.1 min (bands at 55 k-points) on 4 vCPUs (Intel Xeon).", "PBEsol+U DFPT permittivity and Born charges with their ground state (30 atoms, 72 k-points, further k-points of its own for the field's response, spin-polarised): 1.9 min on 16 vCPUs (AMD EPYC).", "phono3py and FourPhonon, phonon Boltzmann transport with three-phonon scattering and randomly sampled four-phonon processes, after a fit of force constants to given forces (30 atoms, 147 three-phonon q-points): 5.2 min on 16 vCPUs (AMD EPYC).", "Together these used 36 vCPU-hours."]}}